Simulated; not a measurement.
{"formula": "Rb8Fe2O7", "space_group": "P2_1/c", "property": "magnetic ordering temperature, exchange couplings and magnons", "method": {"name": "r²SCAN linear response, with a classical Monte Carlo", "program": "The DFT code and UppASD 6.0.2", "known_error": "On insulators it came within a fifth of the measured ordering temperature for 10 of 16 in our first test, but within a quarter for only 3 of 11 in a second, where it gave 0.5 to 5 times the measured one."}, "notes": ["These values belong to the calculated collinear order, which may well not be the real one, and another order would have others.", "The spins are turned slightly, with all the electrons free to relax, and the energy is mapped on E = −Σ J e·e over pairs of unit vectors, so a positive J favours parallel spins.", "The response is on a k-mesh of 20 points, with 692 empty bands and a smearing of 0.05 eV.", "The response leaves out the U with which the crystal was relaxed.", "The model leaves out anisotropy, which can hold a collinear order against a small gain.", "The Curie–Weiss temperature is much rougher than an ordering temperature, and can have the wrong sign where couplings compete.", "A coupling's neighbours are the number of such pairs that an atom of its first site has, on average.", "With the same couplings, quantum spins S would have mean-field and Curie–Weiss temperatures (S + 1)/S times as large as these classical ones.", "For Cr, Mn, Fe and Ni, r²SCAN's couplings are about 1.1 to 1.7 times too strong (judging by Alaei et al., arXiv:2504.15764). Classical spins order too low, which partly hides that in the temperature.", "An element's sites are numbered as they come in the structure.", "The remaining notes are on the crystal's structure and ground state.", "In our tests on oxides, the gap in r²SCAN with a U missed measured ones by 0.5 eV on average, and was about as often too wide as too narrow.", "r²SCAN+U can choose the wrong magnetic order, or give one to a crystal that really has none."], "caution": "Some of these results are doubtful; see the notes after them.", "values": {"neel_temperature_K": null, "mean_field_temperature_K": null, "curie_weiss_temperature_K": -376, "model_keeps_the_order": false, "magnon_bandwidth_meV": null, "mean_spins_with_what_they_induce_μB": {"Fe": 4.87}, "chief_couplings": [{"pair": "Fe–Fe", "distance_Å": 3.89, "neighbours": 1, "spins": "opposed", "J_meV": -96.0}, {"pair": "Fe–Fe", "distance_Å": 6.02, "neighbours": 1, "spins": "opposed", "J_meV": -0.26}, {"pair": "Fe–Fe", "distance_Å": 7.06, "neighbours": 2, "spins": "opposed", "J_meV": -0.2}, {"pair": "Fe–Fe", "distance_Å": 7.06, "neighbours": 1, "spins": "parallel", "J_meV": 0.05}, {"pair": "Fe–Fe", "distance_Å": 8.11, "neighbours": 2, "spins": "half opposed", "J_meV": -0.21}]}, "structure": {"cell": {"a": 6.975, "b": 17.394, "c": 6.916, "beta": 118.98}, "sites": [["Rb", "4e", 0.2188, 0.1904, 0.4533], ["Rb", "4e", 0.2293, 0.5046, 0.9601], ["Rb", "4e", 0.235, 0.7109, 0.9507], ["Rb", "4e", 0.3623, 0.0806, 0.0051], ["Fe", "4e", 0.142, 0.5965, 0.5012], ["O", "2a", 0, 0, 0], ["O", "4e", 0.0425, 0.1763, 0.9956], ["O", "4e", 0.1651, 0.6042, 0.2398], ["O", "4e", 0.4197, 0.5997, 0.7586]], "relaxed_in": "r²SCAN+U (U = 2.5 eV on Fe)", "starting_structure": "a calculated one from the Materials Project"}, "ground_state": {"method": "r²SCAN+U", "program": "dft", "energy_above_hull_meV_per_atom": 0, "magnetic_order": "antiferromagnetic"}, "notes_on_the_results": {"notes": ["In this calculation it is an insulator. The moments on O2 (0.20 μB), O3 (0.21 μB) and O4 (0.21 μB) count as induced, and not as spins.", "All of one atom's couplings add up to: Fe +97.0 meV. In such a sum each counts as positive where it favours this order. The model fades them out between 7 and 14 Å, and each sum is of the faded ones, though the chief couplings are given whole. In the model, parallel spins lie 97 meV per spin above this order, with the structure held.", "Cooled in UppASD, the model ends in a spiral or canted state, 0.05 meV per spin below this order. That gain is 0.1% of the cooled state's energy. In that state the Fe–Fe pairs at 8.11 Å that are parallel in this order have a mean cosine of −0.49, and the Fe–Fe pairs at 8.11 Å that are opposed in this order have a mean cosine of −0.50.", "In a classical Monte Carlo (UppASD) it is disordered even at a twenty-fifth of the 376 K of mean field, so no ordering temperature or magnons are given. Its couplings of over a twentieth of the strongest join the spins only into small groups."]}, "run_times": {"this_property": ["r²SCAN single point (68 atoms, 12 k-points, spin-polarised, light settings): 79 s on 16 vCPUs (AMD EPYC).", "r²SCAN single point with exchange couplings (68 atoms, 20 k-points, spin-polarised): 39 min on 32 vCPUs (Intel Xeon).", "UppASD, classical Heisenberg Monte Carlo temperature scan with the model's ground state and spin waves (8 spins and 264 couplings per cell, supercells of some thousands of spins): 19 s on 16 vCPUs (AMD EPYC).", "Together these used 21 vCPU-hours."]}}